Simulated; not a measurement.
{"reaction": "SiH3(Me-amd) → SiH2(Me-amd) + H", "what": "Loss of H from (N,N'-dimethylacetamidinato)silane as a radical, in the gas", "ligands": {"Me-amd": "N,N'-dimethylacetamidinato"}, "about": "Each species is calculated as one uncharged molecule in vacuum, in its lowest form found, whatever its form in a real solid, liquid or vapour. Molecules are chosen to fill series, and some have never been made.", "series": ["Loss of X from Si(Me-amd)X3 as a radical, in the gas", "Loss of H from SiH3Z as a radical, in the gas"], "method": {"program": "The DFT code, in Gaussian basis sets, with all electrons and scalar relativity (X2C).", "structures": "Shapes, conformers and spins were searched with the learned potential OrbMol-v2. The lowest few of each spin were then relaxed in PBE0-D3(BJ), which also gave the harmonic vibrations. That used x2c-TZVPPall on C and H, and the energies' basis on other atoms.", "energies": "Single points on those structures, each with a search for lower electronic states, in x2c-TZVPPall (quadruple zeta from K on) with added diffuse functions, and with no counterpoise correction. Open shells are unrestricted, and so is a singlet where that lowers it. Each species has the spin that is lowest in ωB97M-V, which is the main method. ωB97M(2) is a double hybrid.", "CCSD(T)": "On restricted Hartree–Fock orbitals, in x2c-TZVPPall, plus MP2's change on going to x2c-QZVPPall with added diffuse functions. Hf to Hg instead have cc-pwCVTZ-PP and cc-pwCVQZ-PP, with core potentials. The valence is correlated, with any shells just under it, and the rest is frozen. It isn't extrapolated to a complete basis.", "thermal_terms": "An ideal gas at 1 bar, of rigid rotors with PBE0-D3(BJ)'s unscaled harmonic vibrations. The entropy of modes under about 100 cm⁻¹ is damped by Grimme's formula. Only one conformer counts, so entropies and free energies of floppy molecules are rough. All the methods share these terms, and the spin–orbit shift.", "charges_and_bond_orders": "Intrinsic charges and spin populations come from the DFT code's own form of intrinsic atomic orbitals, and bond orders are Wiberg–Mayer indices in similar orbitals.", "spin_orbit_coupling": "Only degenerate radicals' first-order lowering is counted, from their PBE0 orbitals, or for a free atom from the DFT code's built-in PBE atom."}, "check_against_measurements": "On 36 measured main-group bond enthalpies (nearly all to H, halogens or alkyls, and none of them to Ga or In), ωB97M-V is off by a mean of 10 kJ/mol (3.1%), and passes the marks that were set beforehand. Its changes between like molecules are 18% off, and 40 of the 40 clear ones have the right sign. The other methods' mean errors are PBE0-D3(BJ) 4.7% on 39, r²SCAN-D4 5.4% on 39, ωB97M(2) 3.3%, CCSD(T) 3.3% on 38. Cases that the two ωB97M functionals were probably fitted to don't count for those.", "check_of_the_search": "Of 139 random reactions that were searched again, with 2.5 times the effort and other random starts, 0 of 263 species and 2 of 32 saddles came out over 4 kJ/mol lower. The largest fall in a barrier was 41 kJ/mol (13%). The reaction enthalpies moved by a mean of 0.1 kJ/mol (0.04%). That leaves out 1 whose repeat hadn't ended.", "products_less_reactants": {"enthalpy_at_298_K_kJ_per_mol": {"ωB97M-V": 385.3, "PBE0-D3(BJ)": 357.2, "r²SCAN-D4": 357.1, "ωB97M(2)": 385.5, "CCSD(T)": 384.8}, "agreement": "The 5 values agree on its sign. They span 28 kJ/mol, or 7% of ωB97M-V's.", "its_parts_kJ_per_mol": {"ωB97M-V electronic energy": 405.2, "spin–orbit shift": 0.0, "PBE0-D3(BJ) zero-point energy": -26.1, "heating to 298 K": 6.2}, "PBE0-D3(BJ)_entropy_at_298_K_J_per_mol_K": 125, "ωB97M-V_Gibbs_energy_at_1_bar_kJ_per_mol": {"298 K": 348, "500 K": 322, "700 K": 296}, "D3(BJ)_dispersion's_part_of_PBE0's_value_kJ_per_mol": 3.1}, "the_broken_bond_in_PBE0-D3(BJ)": {"ligand": "H", "distances_Å": {"Si–H": 1.496}, "bond_order": 0.9, "relaxed_force_constant_N_per_m": 262, "ligand's_intrinsic_charge_e": -0.18, "ligand's_Bader_charge_e": -0.7, "electronic_energy_to_part_the_unrelaxed_fragments_kJ_per_mol": 393, "their_relaxation_afterwards_kJ_per_mol": {"the rest": -17, "the ligand": 0}}, "ceilings_on_the_rate": {"method": "A rough ceiling, as no path was searched: the equilibrium constant, times the rate at which the two products would rejoin if every collision of hard spheres 5 Å across did so, and at most kT/h. A barrier to rejoining, a change of spin or the need to line up makes the real rate lower, perhaps by powers of ten. It's the forward rate alone, in the high-pressure limit, so a small molecule at a reactor's pressure can be far slower, and a surface far faster. The rates aren't checked against measurements, and an error of 10 kJ/mol changes one 8-fold at 300 °C. The methods share their entropies, whose error can be tenfold too, and isn't in the spread.", "200 °C": {"log10_of_the_rate_per_s": {"ωB97M-V": -25.4, "PBE0-D3(BJ)": -22.3, "r²SCAN-D4": -22.3, "ωB97M(2)": -25.4, "CCSD(T)": -25.3}, "spread_across_methods_in_powers_of_ten": 3.1, "in_ωB97M-V": {"set_by": "the products' parting", "ΔH_kJ_per_mol": 388, "log10_of_the_prefactor_of_exp(−ΔH/RT)_per_s": 17.4}}, "300 °C": {"log10_of_the_rate_per_s": {"ωB97M-V": -17.9, "PBE0-D3(BJ)": -15.4, "r²SCAN-D4": -15.4, "ωB97M(2)": -18.0, "CCSD(T)": -17.9}, "spread_across_methods_in_powers_of_ten": 2.6, "in_ωB97M-V": {"set_by": "the products' parting", "ΔH_kJ_per_mol": 389, "log10_of_the_prefactor_of_exp(−ΔH/RT)_per_s": 17.5}}, "400 °C": {"log10_of_the_rate_per_s": {"ωB97M-V": -12.7, "PBE0-D3(BJ)": -10.5, "r²SCAN-D4": -10.5, "ωB97M(2)": -12.7, "CCSD(T)": -12.7}, "spread_across_methods_in_powers_of_ten": 2.2, "in_ωB97M-V": {"set_by": "the products' parting", "ΔH_kJ_per_mol": 390, "log10_of_the_prefactor_of_exp(−ΔH/RT)_per_s": 17.5}}}, "species": [{"species": "SiH3(Me-amd)", "name": "(N,N'-dimethylacetamidinato)silane", "formula": "C4H12N2Si", "spin": "singlet", "starts_relaxed": {"by the learned potential": 32, "by DFT, until clearly higher": 2}, "in_PBE0-D3(BJ)": {"bonds_to_the_centre": [{"ligand": "H", "count": 1, "distances_Å": {"Si–H": 1.496}, "bond_order": 0.9, "relaxed_force_constant_N_per_m": 262, "ligand's_intrinsic_charge_e": -0.18}, {"ligand": "H", "count": 2, "distances_Å": {"Si–H": 1.481}, "bond_order": 0.93, "relaxed_force_constant_N_per_m": 284, "ligand's_intrinsic_charge_e": -0.13}, {"ligand": "Me-amd", "count": 1, "binds": "by 1 of its 2 possible donor atoms", "distances_Å": {"Si–N": [1.762, 2.534]}, "sum_of_those_bonds'_orders": 0.9, "relaxed_force_constant_N_per_m": 346, "ligand's_intrinsic_charge_e": -0.33}], "angles_degrees": {"H–Si–H": [107, 112], "H–Si–N": [101, 114, 115]}, "centre's_charge_e": {"intrinsic": 0.77, "Bader": 2.82}, "dipole_moment_D": 3.12, "highest_filled_level_eV": -6.31, "orbital_gap_eV": 5.96, "zero_point_energy_kJ_per_mol": 412.2, "entropy_at_298_K_J_per_mol_K": 409, "strongest_harmonic_infrared_bands_[cm⁻¹,km/mol]": [[960, 212], [1424, 164], [1726, 279], [2159, 187], [2233, 211]], "atoms_Å": "Si 0.000 0.000 0.000; H -0.839 -0.973 -0.767; H 1.287 0.122 -0.722; H -0.743 1.281 0.027; C -0.483 -2.077 1.920; N 0.112 -0.814 1.559; C 0.860 -0.068 2.430; C 1.084 -0.577 3.817; N 1.295 1.022 1.924; C 2.102 1.946 2.672; H -1.202 -1.978 2.739; H -1.018 -2.469 1.057; H 0.267 -2.819 2.211; H 1.686 0.118 4.397; H 0.131 -0.726 4.329; H 1.591 -1.543 3.794; H 3.044 1.503 3.017; H 2.358 2.790 2.032; H 1.581 2.349 3.549"}}, {"species": "SiH2(Me-amd)", "name": "(N,N'-dimethylacetamidinato)dihydridosilicon", "formula": "C4H11N2Si", "spin": "doublet", "⟨S²⟩_in_ωB97M-V": 0.752, "starts_relaxed": {"by the learned potential": 24, "by DFT, until clearly higher": 2}, "in_PBE0-D3(BJ)": {"bonds_to_the_centre": [{"ligand": "H", "count": 1, "distances_Å": {"Si–H": 1.524}, "bond_order": 0.87, "relaxed_force_constant_N_per_m": 219, "ligand's_intrinsic_charge_e": -0.18}, {"ligand": "H", "count": 1, "distances_Å": {"Si–H": 1.493}, "bond_order": 0.92, "relaxed_force_constant_N_per_m": 266, "ligand's_intrinsic_charge_e": -0.14}, {"ligand": "Me-amd", "count": 1, "binds": "by 2 of its 2 possible donor atoms", "distances_Å": {"Si–N": [1.816, 2.068]}, "sum_of_those_bonds'_orders": 1.1, "ligand's_intrinsic_charge_e": -0.23}], "angles_degrees": {"H–Si–H": [104], "H–Si–N": [93, 98, 111, 160], "N–Si–N": [66]}, "centre's_charge_e": {"intrinsic": 0.56, "Bader": 2.16}, "centre's_intrinsic_spin_population": 0.8, "dipole_moment_D": 4.5, "highest_filled_level_eV": -4.4, "orbital_gap_eV": 3.29, "zero_point_energy_kJ_per_mol": 386.1, "entropy_at_298_K_J_per_mol_K": 419, "strongest_harmonic_infrared_bands_[cm⁻¹,km/mol]": [[1554, 207], [1666, 197], [1979, 270], [2161, 149], [3012, 167]], "atoms_Å": "Si 0.000 0.000 0.000; H 1.207 -0.413 0.834; H -0.994 0.460 1.014; C -0.029 -2.990 -0.353; N -0.424 -1.644 -0.644; C -1.283 -1.254 -1.598; C -1.971 -2.184 -2.529; N -1.371 0.043 -1.548; C -2.154 0.883 -2.401; H -0.841 -3.576 0.091; H 0.328 -3.517 -1.244; H 0.788 -2.957 0.366; H -2.591 -2.887 -1.968; H -1.239 -2.773 -3.087; H -2.600 -1.645 -3.233; H -1.950 1.923 -2.143; H -3.229 0.717 -2.275; H -1.909 0.755 -3.461"}}, {"species": "H", "name": "hydrogen atom", "formula": "H", "smiles": "[H]", "spin": "doublet", "⟨S²⟩_in_ωB97M-V": 0.75}], "run_times": ["search over shapes, conformers and spins, with the learned potential OrbMol-v2, 2 runs (18 to 19 atoms): 50 to 67 s each on 4 vCPUs (AMD EPYC).", "PBE0-D3(BJ) relaxations and vibrations, in the DFT code, 2 runs (18 to 19 atoms): 125 to 150 s each on 8 vCPUs (AMD EPYC).", "single points in four functionals, with PBE0's charges and bond orders, in the DFT code, 2 runs (18 to 19 atoms): 72 to 78 s each on 8 vCPUs (AMD EPYC).", "PBE0-D3(BJ) relaxations and vibrations, in the DFT code (1 atoms): 4 s on 4 vCPUs (Intel Xeon).", "single points in four functionals, with PBE0's charges and bond orders, in the DFT code (1 atoms): 7 s on 4 vCPUs (Intel Xeon).", "CCSD(T) in a triple-zeta basis, and MP2 in a quadruple-zeta one, in the DFT code, 2 runs (18 to 19 atoms): 299 to 880 s each on 16 vCPUs (AMD EPYC, Intel Xeon).", "CCSD(T) in a triple-zeta basis, and MP2 in a quadruple-zeta one, in the DFT code (1 atoms): 2 s on 4 vCPUs (AMD EPYC).", "PBE0-D3(BJ) single points of the two unrelaxed fragments, in the DFT code (18 atoms): 10 s on 4 vCPUs (AMD EPYC)."]}